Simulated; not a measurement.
{"formula": "Sc9C2Bi3", "space_group": "P-3m1", "property": "Bader charges", "method": {"name": "r²SCAN, with Bader's analysis of the density", "program": "our DFT code", "known_error": "In our tests on over 100 crystals, our DFT code's and VASP's mean charges of an element differed by 0.01 e in the median, and by about 0.3 e at most, in perchlorates, where our DFT code's match a calculation with all the electrons."}, "notes": ["Sites are numbered by element in the order of the structure's list, and are given only where an element's atoms differ by 0.05 e or more.", "A Bader charge is not an oxidation state: in a salt it's usually smaller, and in an alloy it also counts how the atoms share the space.", "Our own script averages the atoms' charges, and gives any maximum of the density on a bond between two like atoms of a non-metal or metalloid to those atoms.", "Electrons between the atoms, as in an electride, count as an atom's unless the density has a maximum there.", "The values leave out spin–orbit coupling."], "caution": "The crystal's structure or ground state is in some doubt; see the notes after the results.", "structure": {"cell": {"a": 6.453, "c": 7.908}, "sites": [["Sc", "3e", 0.5, 0, 0], ["Sc", "6i", 0.1677, 0.8323, 0.3309], ["C", "2d", "1/3", "2/3", 0.1647], ["Bi", "1a", 0, 0, 0], ["Bi", "2d", "1/3", "2/3", 0.6631]], "relaxed_in": "r²SCAN", "starting_structure": "a calculated one from the Alexandria database"}, "values": {"mean_charges_e": {"Sc": 1.23, "C": -2.42, "Bi": -2.07}, "charges_of_unlike_sites_e": {"Sc1": 1.47, "Sc2": 1.11}, "mean_basin_volumes_Å3": {"Sc": 13.9, "C": 18.2, "Bi": 41.1}}, "ground_state": {"method": "r²SCAN", "program": "our DFT code", "energy_above_hull_meV_per_atom": 40, "magnetic_order": "antiferromagnetic"}, "notes_on_the_results": {"notes": ["The remaining notes are on the crystal's structure and ground state.", "DFT often gives a metal weak moments that the real one lacks, so this one's may not be real."]}, "run_times": {"this_property": ["Our DFT code, r²SCAN single point with Bader charges (28 atoms, 243 k-points, spin-polarised): 74 s on 16 vCPUs (AMD EPYC)."]}}